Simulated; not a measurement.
{"formula": "Ca3GdSb3", "space_group": "Cc", "property": "electric field gradients and quadrupole couplings", "method": {"name": "r²SCAN+rVV10", "program": "dft", "known_error": "In our tests on 74 crystals, none a known magnet or with a U, 83 quadrupole couplings lay typically 10% from the measured ones, but small ones can be far off, and in four salts with nearly degenerate d orbitals Fe's Mössbauer splittings were mostly 1.6 to 3 times too large."}, "notes": ["The gradients are for atoms at rest. Vzz is the tensor's principal value of largest size. A coupling is the size of eQVzz/h, for the isotope's tabulated quadrupole moment Q (Stone, IAEA, INDC(NDS)-0833, 2021). A site's number counts its element's sites in the structure's order.", "Spin–orbit coupling is left out, which can move the gradients at and beside Gd and Sb. In our tests it moved some heavy elements' by next to nothing, and Bi's in Bi₂Se₃ by over half.", "The gradient at Gd is less sure than the known error says: in our tests on three metals, Gd's was 0.4 to 1.6 times the measured one.", "The gradients are those of the magnetic state, whose order, uneven filling of the orbitals or slight distortion can give a site a gradient or an asymmetry that the structure's symmetry forbids. Where it makes a site's atoms differ, the largest is given. An NQR line leaves out the hyperfine field of that order, which would split it.", "The remaining notes are on the crystal's structure and ground state.", "Without spin–orbit coupling, a narrow gap in r²SCAN+rVV10 of a compound of Sb, Te, Hg or Tl can be too wide as well as too narrow.", "With spin–orbit coupling a gap in r²SCAN+rVV10 is usually too narrow, so it needn't be nearer the real one than the gap without.", "r²SCAN+rVV10 can choose the wrong magnetic order, or give one to a crystal that really has none."], "structure": {"cell": {"a": 9.401, "b": 13.217, "c": 8.162, "beta": 125.14}, "sites": [["Ca", "4a", 0, 0.0007, 0], ["Ca", "4a", 0.101, 0.2483, 0.2127], ["Ca", "4a", 0.3149, 0.1791, 0.8486], ["Gd", "4a", 0.0691, 0.4267, 0.854], ["Sb", "4a", 0.2431, 0.3794, 0.6043], ["Sb", "4a", 0.3162, 0.0608, 0.4823], ["Sb", "4a", 0.4287, 0.3106, 0.2246]], "relaxed_in": "r²SCAN+rVV10", "starting_structure": "a guess, made by putting other elements into another crystal's structure, and relaxing or resizing it with learned potentials"}, "values": {"sites": {"Ca1": {"Vzz_1e21_V_per_m2": -0.55, "asymmetry": 0.62, "isotope": "43Ca", "quadrupole_coupling_size_MHz": 0.546, "highest_NQR_line_MHz": 0.112}, "Ca2": {"Vzz_1e21_V_per_m2": 0.61, "asymmetry": 0.74, "isotope": "43Ca", "quadrupole_coupling_size_MHz": 0.6, "highest_NQR_line_MHz": 0.121}, "Ca3": {"Vzz_1e21_V_per_m2": -0.68, "asymmetry": 0.7, "isotope": "43Ca", "quadrupole_coupling_size_MHz": 0.666, "highest_NQR_line_MHz": 0.135}, "Gd": {"Vzz_1e21_V_per_m2": -3.53, "asymmetry": 0.37, "isotope": "155Gd", "quadrupole_coupling_size_MHz": 108, "highest_NQR_line_MHz": 55.4}, "Sb1": {"Vzz_1e21_V_per_m2": 6.81, "asymmetry": 0.52, "Vzz_axis": "at 86° to its shortest bond (to Gd)", "isotope": "121Sb", "quadrupole_coupling_size_MHz": 89.5, "highest_NQR_line_MHz": 25.6}, "Sb2": {"Vzz_1e21_V_per_m2": 6.57, "asymmetry": 0.04, "Vzz_axis": "at 87° to its shortest bond (to Gd)", "isotope": "121Sb", "quadrupole_coupling_size_MHz": 86.2, "highest_NQR_line_MHz": 25.9}, "Sb3": {"Vzz_1e21_V_per_m2": 6.71, "asymmetry": 0.04, "Vzz_axis": "at 80° to its shortest bond (to Ca)", "isotope": "121Sb", "quadrupole_coupling_size_MHz": 88.1, "highest_NQR_line_MHz": 26.4}}}, "ground_state": {"method": "r²SCAN+rVV10", "program": "dft", "energy_above_hull_meV_per_atom": 0, "magnetic_order": "antiferromagnetic"}, "notes_on_the_results": {"notes": ["By Löwdin's projections, Sb1's p orbital along the axis of Vzz holds 1.36 electrons, and the two across it 1.40 each on average; Sb2's p orbital along the axis of Vzz holds 1.37 electrons, and the two across it 1.38 each on average; Sb3's p orbital along the axis of Vzz holds 1.35 electrons, and the two across it 1.41 each on average. These counts move charge from anions to cations, so they compare only between sites with like neighbours, and to about 0.03 electron. In our tests an imbalance of under 0.2 electron followed the gradient poorly."]}, "run_times": {"this_property": ["r²SCAN+rVV10 single point with electric field gradients (14 atoms, 96 k-points, spin-polarised): 62 s on 16 vCPUs (AMD EPYC).", "r²SCAN+rVV10 single point (14 atoms, 96 k-points, spin-polarised): 93 s on 16 vCPUs (AMD EPYC).", "Together these used 41 vCPU-minutes."]}}